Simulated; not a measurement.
{"formula": "SrMn7O12", "space_group": "Im-3", "property": "surface energy and work function", "of": {"face": "(1 0 0)", "terminations": ["SrMn3O4, with 4 O at 1.36 Å beneath it as cut", "4 O, with 4 Mn at 0.49 Å beneath it as cut"]}, "method": {"name": "r²SCAN on a slab", "program": "dft", "known_error": "In our r²SCAN tests on four faces of Fe and Ni, work functions were 0.25 to 1.0 eV too low, and Fe's mean surface energy matched measurement; other magnets' are untested."}, "notes": ["The slab was started in the crystal's magnetic order, and no other was tried at the face.", "The surface stress is rough: in our test on one face of a metal, it went from 0.8 to 1.9 N/m with the mesh and the thickness.", "The moments are sizes, for each element's outermost atoms, however deep those lie. Each is within a sphere whose radius is about 0.4 of its atom's shortest bond, so a change in that bond at the face changes the value by that alone.", "The cut breaks 14.6 Mn–O (1.93 to 1.97 Å) and 7.3 Sr–O (2.66 Å) bonds per nm², besides 7.3 Mn–O (2.75 Å) contacts, for the two new faces together.", "The slab's two sides differ, so its energy and stress are their means, and any pair of numbers is in the order of the terminations.", "The slab's atoms weren't shaken in DFT, so any distortion that orders the orbitals at the face may have been missed. In our tests with a U on six faces whose ions have a choice of orbitals, shaking lowered two surface energies, by 12 and 23%.", "The slab is bare and stoichiometric. A learned potential (PET-OMat) chose its cut and starting positions, from which r²SCAN relaxed it, with its middle held. A reconstruction may have been missed, and no other thickness was tried.", "The remaining notes are on the crystal's structure and ground state.", "Without a U, r²SCAN can turn an insulating oxide or halide with moments into a metal.", "r²SCAN can give a metal moments that are too large, or that the real one lacks, and can choose the wrong order.", "r²SCAN's large moments on Mn made several metals' volumes over 5% too large in our tests."], "caution": "Some of these results are doubtful; see the notes after them.", "values": {"mean_surface_energy_J_per_m2": 1.53, "work_function_eV": [2.67, 5.87], "mean_tensile_surface_stress_averaged_over_directions_N_per_m": 2.0, "outer_atoms_move_out_from_slab_middle_A": [{"Mn": {"least": -0.33, "greatest": -0.15}, "O": -0.06, "Sr": 0.02}, {"O": {"least": -0.18, "greatest": -0.01}}], "moment_within_spheres_of_topmost_atoms_μB": [{"Mn": {"least": 3.23, "greatest": 3.85}}, {"Mn": 2.98}], "their_moment_within_spheres_in_the_crystal_μB": [{"Mn": 3.37}, {"Mn": 3.23}]}, "structure": {"cell": {"a": 7.395}, "sites": [["Sr", "2a", 0, 0, 0], ["Mn", "6b", 0, 0.5, 0.5], ["Mn", "8c", 0.25, 0.25, 0.25], ["O", "24g", 0, 0.1799, 0.3116]], "relaxed_in": "r²SCAN", "starting_structure": "a calculated one from the Materials Project", "slab": {"atoms": 60, "thickness_A": 11.1, "surface_cell": {"a": 7.39, "b": 7.39, "gamma": 90.0}}}, "ground_state": {"method": "r²SCAN", "program": "dft", "energy_above_hull_meV_per_atom": 0, "magnetic_order": "ferromagnetic"}, "notes_on_the_results": {"notes": ["Relaxing forms new Mn–O bonds of 2.07 Å in place of severed ones.", "In r²SCAN+U (U = 1.7 eV on Mn) the crystal is a metal. Here it's relaxed and cut without the U, which our slabs keep only for closed shells, or for magnets with a clear gap. The slab's d or f electrons may still have settled in other orbitals than the crystal's, which isn't checked directly.", "Another cut of this face gives 1.53 J/m², as the mean of its two sides.", "The remaining notes are on the crystal's structure and ground state.", "The Mn ions lie on a symmetry axis and, by a rough count from the net moment, may have their d level partly filled, and no run started from a Jahn–Teller distortion that alternates from ion to ion. So r²SCAN could have missed a gap that needs such a distortion, or an order of the orbitals or charges.", "The ground state's Fermi level lies about 0.9 eV above a gap of about 0.3 eV, with 3 electrons between them for every 20 atoms."]}, "run_times": {"this_property": ["The learned potential PET-OMat, first guess at the structure, which DFT may not use (20 atoms): 8 s on 4 vCPUs (AMD EPYC).", "The learned potential PET-OMat, screening and relaxations of candidate slabs, 4 runs: from 81 s (at most 96 atoms, 1 face) to 3.1 min (at most 149 atoms, 5 faces) on 16 vCPUs (AMD EPYC), summing to 8.6 min.", "r²SCAN relaxation in a fixed cell, 4 runs (spin-polarised, cell with vacuum): from 99 s (40 atoms, 36 k-points, 5 steps) to 11 min (80 atoms, 24 k-points, 6 steps) on 16 vCPUs (AMD EPYC), summing to 20 min.", "r²SCAN single point, 7 runs (spin-polarised): from 2.2 min (20 atoms, 1,152 k-points) to 9.2 min (80 atoms, 54 k-points, cell with vacuum) on 16 vCPUs (AMD EPYC), summing to 30 min.", "Together these used 16 vCPU-hours.", "These runs were for 4 cuts of its faces together."]}}